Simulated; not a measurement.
{"formula": "FeMoO4F", "space_group": "C2/c", "property": "relaxed structure and formation energy", "method": {"name": "r²SCAN+U (U = 2.5 eV on Fe and 2.7 eV on Mo)", "program": "dft", "known_error": "On oxides and halides with a U in our tests, it missed measured formation enthalpies by 0.03 eV per atom and volumes by 1% on average. Its competing phases and elements may have used any of our builds. Put on one zero, their energies agreed within 0.13 meV per atom in nine of ten, but about one magnetic run in fifty ended in another state."}, "notes": ["The hull is built from a list of measured and predicted phases of these elements, in the same method. Most of those were relaxed by a learned potential and then loosely by DFT, which in a few left the potential's cell as it was.", "The energies of the metals with a U, and of O₂, F₂ and Cl₂, each have a shift that is fitted to measured formation enthalpies.", "In our tests on fluorides of Cr and Co, the method favoured the metal's higher valence by about 0.2 eV per metal atom, which bears on the energy above the hull.", "A label such as O1 counts that element's sites, in the structure's order.", "The formation energy is relative to Fe's fitted energy, Mo's fitted energy, O₂'s fitted energy and F₂'s fitted energy.", "Its gap is called direct or indirect in the zone of the magnetic cell, which is twice as large as the crystal's primitive cell and folds its bands.", "In our tests on oxides, the gap in r²SCAN with a U missed measured ones by 0.5 eV on average, and was about as often too wide as too narrow.", "r²SCAN+U can choose the wrong magnetic order, or give one to a crystal that really has none."], "structure": {"cell": {"a": 7.897, "b": 7.713, "c": 7.639, "beta": 119.96}, "sites": [["Fe", "4a", 0, 0, 0], ["Mo", "4e", 0, 0.3851, 0.25], ["O", "8f", 0.0193, 0.2504, 0.4459], ["O", "8f", 0.2113, 0.4843, 0.8446], ["F", "4e", 0, 0.9419, 0.25]], "relaxed_in": "r²SCAN+U (U = 2.5 eV on Fe and 2.7 eV on Mo)", "before_relaxation": {"source": "a calculated one from the Open Quantum Materials Database", "space_group": "P-1", "cell": {"a": 5.266, "b": 5.298, "c": 7.374, "alpha": 71.4, "beta": 69.76, "gamma": 89.98}, "sites": [["Fe", "1a", 0, 0, 0], ["Fe", "1f", 0.5, 0, 0.5], ["Mo", "2i", 0.0838, 0.4137, 0.2472], ["O", "2i", 0.1699, 0.3109, 0.024], ["O", "2i", 0.1781, 0.7641, 0.1784], ["O", "2i", 0.2442, 0.2215, 0.4098], ["O", "2i", 0.267, 0.6601, 0.597], ["F", "2i", 0.3316, 0.029, 0.7696]]}}, "values": {"formation_energy_eV_per_atom": -2.001, "energy_above_hull_meV_per_atom": 3, "band_gap_eV": 2.91, "gap_is_direct": false, "least_direct_gap_eV": 2.94, "density_g_per_cm3": 3.87, "volume_Å3_per_atom": 14.4, "magnetic_order": "antiferromagnetic", "kind_of_order_is_decided_in_this_method": true, "net_moment_μB_per_formula_unit": 0.0, "dimensions_of_bonding": 3, "is_polar": false, "nearest_neighbours_Å": {"Mo–O": 1.76, "Fe–F": 1.96}, "neighbours": {"Fe": "2 F at 1.96 Å and 4 O (2 at 1.98 and 2 at 2.00 Å) [FeF₂O₄ octahedron]", "Mo": "4 O (2 at 1.76 and 2 at 1.77 Å) [MoO₄ tetrahedron]", "O1": "1 Mo at 1.76 Å and 1 Fe at 2.00 Å (Mo–O–Fe 140°)", "O2": "1 Mo at 1.77 Å and 1 Fe at 1.98 Å (Mo–O–Fe 141°)", "F": "2 Fe at 1.96 Å (154° apart)"}, "shortest_distances_of_other_pairs_Å": {"Fe–Mo": 3.53, "Fe–Fe": 3.82}, "lowest_mixture_of_other_formulas": [{"formula": "Fe2Mo3O12", "space_group": "Pbcn", "share_of_atoms": 0.809, "formation_energy_eV_per_atom": -1.854, "structure_is_from": "the Materials Project"}, {"formula": "FeF3", "space_group": "R-3c", "share_of_atoms": 0.191, "formation_energy_eV_per_atom": -2.638, "structure_is_from": "the Materials Project"}], "energy_above_that_mixture_meV_per_atom": 3}, "notes_on_the_results": {"notes": ["DFT reaches this structure both by itself and after a learned potential has taken the relaxation's first steps. No distortion of lower symmetry was looked for, except any that an order of spins or orbitals brings, so the crystal may be unstable against one.", "The crystal's relaxation began in space group P-1 with 14 atoms in the primitive cell, and ended within 0.03 Å of the higher symmetry of space group C2/c.", "Through its 4 O and 2 F, Fe shares corners with 2 Fe (Fe–F–Fe 154°) and 4 Mo. Through its 4 O, Mo shares corners with 4 Fe.", "Another structure of this formula, one from OQMD in space group P4/nmm, lies 7 meV per atom above the crystal.", "Occupations of the d shells' natural orbitals, out of 1 for each spin, with U = 2.5 eV on Fe and 2.7 eV on Mo: Fe, majority 0.99 × 4, 0.98 and minority 0.24, 0.21, 0.09 × 2, 0.08; Mo, 0.41, 0.40 × 2, 0.39, 0.37 in both spins."]}, "run_times": {"relaxation_and_ground_state": ["The learned potential PET-OMat, first guess at the structure, which DFT may not use (14 atoms): 15 s on 4 vCPUs (AMD EPYC).", "r²SCAN+U single point, 8 runs (14 atoms): from 13 s (48 k-points, light settings) to 23 s (48 k-points, spin-polarised) on 4 vCPUs (AMD EPYC), summing to 2.3 min.", "r²SCAN+U single point, 9 runs (spin-polarised): from 7 s (14 atoms, 4×4×4 k-mesh, light settings) to 23 s (28 atoms, 90 k-points) on 16 vCPUs (AMD EPYC), summing to 2.0 min.", "r²SCAN+U relaxation, 5 runs (spin-polarised): from 16 s (14 atoms, 36 k-points, 8 steps) to 34 s (28 atoms, 3×3×3 k-mesh, 6 steps) on 16 vCPUs (AMD EPYC), summing to 1.9 min.", "r²SCAN+U single point with band energies, 2 runs (28 atoms, 90 k-points, spin-polarised): 21 s (bands at 11 k-points) and 42 s (bands at 47 k-points) on 16 vCPUs (AMD EPYC).", "Together these used 90 vCPU-minutes."]}}